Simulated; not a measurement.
{"formula": "AgTaO3", "space_group": "R3c", "property": "surface energy and band edges", "of": {"face": "(0 1 -1 5)", "terminations": ["O, with Ta at 0.49 Å beneath it as cut", "AgO, with O at 0.15 Å and Ta at 0.57 Å beneath it as cut"]}, "method": {"name": "r²SCAN on a slab", "program": "dft"}, "notes": ["The slab's two sides differ, so its energy and stress are their means, and any pair of numbers is in the order of the terminations.", "The slab is bare and stoichiometric. A learned potential (PET-OMat) chose its cut.", "The values leave out spin–orbit coupling.", "The remaining notes are on the crystal's structure and ground state.", "The crystal's structure is within 0.1 Å of space group R-3c.", "r²SCAN puts Cu's and Ag's filled d levels too high, so such a compound's gap is typically 0.8 to 1.5 eV too narrow, and can close."], "caution": "Some of these results are doubtful; see the notes after them.", "values": {"mean_surface_energy_J_per_m2": null, "ionisation_energy_eV": null, "electron_affinity_eV": null}, "structure": {"cell": {"a": 5.522, "c": 13.766}, "sites": [["Ag", "6a", 0, 0, 0], ["Ta", "6a", 0, 0, 0.2511], ["O", "18b", -0.0006, 0.4417, 0.4982]], "relaxed_in": "r²SCAN", "starting_structure": "a measured one from the Crystallography Open Database", "slab": {"atoms": 80, "thickness_A": 19.1, "surface_cell": {"a": 5.52, "b": 9.6, "gamma": 73.3}}}, "ground_state": {"method": "r²SCAN", "program": "dft", "energy_above_hull_meV_per_atom": 0, "magnetic_order": "none"}, "notes_on_the_results": {"notes": ["As cut, the slab has an electric field inside, from a polar cut or from charge that passes between its sides, and it wasn't relaxed. Another termination of this face needn't have one. Such a field tilts a slab's levels, and makes its energy depend on its thickness. So its figures are unreliable, and none is given as a value.", "The cut breaks 13.8 Ag–O (2.44 to 2.79 Å) and 9.8 Ta–O (1.97 to 2.01 Å) bonds per nm², besides 7.9 Ag–O (2.83 Å) contacts, for the two new faces together."], "on_the_method": {"known_error": "None applies, since it gives no value."}}, "run_times": {"this_property": ["The learned potential PET-OMat, first guess at the structure, which DFT may not use (10 atoms): 12 s on 4 vCPUs (AMD EPYC).", "The learned potential PET-OMat, screening and relaxations of candidate slabs, 3 runs (at most 128 atoms): from 2.2 min (1 face) to 14 min (13 faces) on 16 vCPUs (AMD EPYC), summing to 21 min.", "r²SCAN relaxation in a fixed cell, 6 runs (cell with vacuum): from 52 s (60 atoms, 6 k-points, 11 steps) to 2.6 min (160 atoms, 3 k-points, 8 steps) on 16 vCPUs (AMD EPYC), summing to 9.4 min.", "r²SCAN single point, 13 runs: from 13 s (20 atoms, 88 k-points) to 4.3 min (80 atoms, 60 k-points, cell with vacuum) on 16 vCPUs, summing to 15 min.", "r²SCAN single point, 3 runs: from 13 s (10 atoms, 120 k-points) to 24 s (20 atoms, 72 k-points) on 4 vCPUs (AMD EPYC), summing to 52 s.", "r²SCAN single point with band energies, 3 runs (cell with vacuum): from 3.0 min (110 atoms, 8 k-points, bands at 18 k-points) to 5.9 min (160 atoms, 8 k-points, bands at 14 k-points) on 16 vCPUs, summing to 13 min.", "r²SCAN single point with band energies (10 atoms, 4×4×4 k-mesh, bands at 1 k-point): 6 s on 4 vCPUs (AMD EPYC).", "HSE06 single point with band energies (10 atoms, 4×4×4 k-mesh, bands at 2 k-points): 15 s on 16 vCPUs (AMD EPYC).", "HSE06 single point, 3 runs (cell with vacuum): from 1.8 min (70 atoms, 3 k-points) to 3.9 min (100 atoms, 3 k-points) on 16 vCPUs (AMD EPYC), summing to 7.9 min.", "Together these used 18 vCPU-hours.", "These runs were for 4 cuts of its faces together."]}}